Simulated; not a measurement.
{"formula": "AgZn2AlSe4", "space_group": "I-42m", "property": "vacancy", "of": {"defect": "Se vacancy", "charge": 0}, "method": {"name": "r²SCAN supercell, relaxed in a fixed cell", "program": "dft", "known_error": "In 25 pure metals the vacancy's energy was 0.3 eV from the measured one on average and up to 1.1 eV off, and five vacancies other than O's in compounds with a gap were 0.2 to 1.1 eV too low; no alloy or metallic compound was checked, and of magnetic compounds only two oxides, whose O vacancies were 0.3 and 0.9 eV too high."}, "notes": ["It is in a supercell of 64 atoms that repeats every 11.6 Å.", "In the compound the chemical potential of Se is at most its element's, and wherever it is lower, the vacancy costs less by as much.", "Only the neutral defect was calculated, though in a crystal with a gap a charged one may cost less.", "The remaining notes are on the crystal's structure and ground state.", "r²SCAN puts Cu's and Ag's filled d levels too high, so such a compound's gap is typically 0.6 to 1.1 eV too narrow, and can close."], "structure": {"cell": {"a": 5.813, "c": 11.202}, "sites": [["Ag", "2a", 0, 0, 0], ["Zn", "4d", 0, 0.5, 0.25], ["Al", "2b", 0, 0, 0.5], ["Se", "8i", 0.2328, 0.2328, 0.3714]], "relaxed_in": "r²SCAN", "starting_structure": "a calculated one, made by putting other elements into a structure from the Materials Project or the Crystallography Open Database and relaxing it with the learned potential PET-OMat"}, "values": {"formation_energy_with_its_atom_put_in_its_element_eV": 3.08, "the_same_with_no_atom_moved_eV": 4.44, "element_as": "trigonal Se (space group P3_121)", "change_of_net_moment_muB": 0.0}, "ground_state": {"method": "r²SCAN", "program": "dft", "energy_above_hull_meV_per_atom": 10, "magnetic_order": "none"}, "notes_on_the_results": {"notes": ["Relaxing moves the nearest atoms: 1 Al by 0.22 Å inwards; 2 Zn by 0.08 Å inwards; 1 Ag by 1.65 Å inwards. The distances that shorten by 0.4 Å or more, to under 3.6 Å, are 1 Ag–Al from 4.11 to 2.62 Å and 2 Ag–Zn from 4.04 to 2.79 Å.", "The crystal's gap in r²SCAN is 1.66 eV, and the vacancy leaves no level deep in it, and no free electrons or holes. Its filled levels lie in the valence band or near it, so any electrons that it frees lie that low, which doesn't rule out a deep donor.", "A learned potential (PET-OMat) gave DFT its first guess. It also pushed the atoms around this vacancy to look for other minima, and the lowest that it reached in that way led DFT to the same energy as another starting structure. From the undistorted crystal, DFT reached the same energy."]}, "run_times": {"this_property": ["The learned potential PET-OMat, relaxations of a supercell with a vacancy (63 atoms, 1 defect position): 48 s on 16 vCPUs (AMD EPYC).", "r²SCAN relaxation in a fixed cell, 3 runs (9 k-points): from 63 s (64 atoms, 5 steps) to 88 s (63 atoms, 6 steps) on 16 vCPUs, summing to 4.0 min.", "r²SCAN relaxation in a fixed cell (63 atoms, 9 k-points, 11 steps): 3.6 min on 4 vCPUs (Intel Xeon 6975P-C).", "r²SCAN single point, 5 runs (63 atoms, 9 k-points, spin-polarised): 5 s each on one H100 GPU, summing to 25 s.", "r²SCAN single point, 4 runs: from 8 s (8 atoms, 72 k-points) to 1.9 min (63 atoms, 16 k-points) on 4 vCPUs (Intel Xeon), summing to 3.2 min.", "r²SCAN single point (63 atoms, 9 k-points, spin-polarised): 89 s on 16 vCPUs (AMD EPYC).", "Together these used 2.1 vCPU-hours and 25 s of an H100.", "Its runs, timed or not, include those on the perfect crystal, but not any shared ones behind its element's energy."]}}